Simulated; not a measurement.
{"formula": "LiH", "space_group": "Fm-3m", "property": "an insulator's optical gap, which is its quasiparticle gap less the exciton's binding", "method": {"name": "G₀W₀ with the Bethe–Salpeter equation, starting from the crystal as relaxed in r²SCAN", "program": "dft", "as_run": ["Optical gap by G₀W₀ and the Bethe–Salpeter equation, in the DFT code, from r²SCAN's states on its structure from r²SCAN. Spin–orbit coupling, phonons and the ions' screening are left out."], "by_quantity": ["optical gap: G₀W₀ and the Bethe–Salpeter equation, for the lowest exciton, which may be dark or indirect"], "in_general": "The lowest singlet exciton's binding energy is taken off G₀W₀'s gap from r²SCAN, which copper can make 1 eV too low. Spin–orbit coupling, phonons and the ions' screening are left out. The result missed 45 measured optical gaps above 3 eV by 0.4 eV on average, against HSE06's 0.8. It was 0.3 eV too high in d⁰ and f⁰ oxides under 5 eV, probably partly because our basis is incomplete, and averaged 0.3 too low above 5 eV. The DFT code calculates the quasiparticle levels and solves the equation. Our own scripts extrapolate both in k-points and basis, subtract the binding from the gap, and use the Wannier–Mott formula for an exciton that is too wide.", "caveats": ["No parameter was fitted to measurement, but r²SCAN is G₀W₀'s usual start here because it came nearest to measured gaps in tests, which may have included this crystal."]}, "notes": ["Optical gap by G₀W₀ and the Bethe–Salpeter equation, in the DFT code, from r²SCAN's states on its structure from r²SCAN. Spin–orbit coupling, phonons and the ions' screening are left out."], "values": {"optical_gap_by_G₀W₀_and_the_Bethe–Salpeter_equation_in_eV": 5.12, "energy_of_the_lowest_direct_exciton_by_G₀W₀_and_the_Bethe–Salpeter_equation_in_eV": 5.12, "excess_of_the_least_direct_gap_over_the_band_gap_by_G₀W₀_before_the_exciton_in_eV": 0, "binding_energy_of_the_exciton_that_the_optical_gap_counts_in_eV": 0.34, "band_gap_by_G₀W₀_before_the_exciton_in_eV": 5.46, "is_found_to_have_a_dark_or_weak_lowest_exciton_with_no_bright_line_within_0.4_eV_(counted_as_no_if_its_brightness_isn't_calculated)": false}, "structure": {"cell": {"a": 4.006}, "sites": [["Li", "4a", 0, 0, 0], ["H", "4b", 0.5, 0.5, 0.5]], "relaxed_in": "r²SCAN", "starting_structure": "a measured one, of the deuterated compound, from the Crystallography Open Database"}, "notes_on_the_results": {"notes": ["Band gap by G₀W₀: 5.46 eV, direct, at X.", "On r²SCAN's bands, all moved by one shift, the equation binds the lowest singlet exciton by 0.35 eV below the least direct gap, with an electronic permittivity of 3.47 in the random-phase approximation, after numerical corrections to the 0.38 and 0.36 eV that meshes of 2744 and 5832 k-points give. G₀W₀'s own levels, by a run on a coarse mesh, hardly change that.", "The lowest singlet (3 states alike) is bright.", "Optical gap: 5.12 eV, with a numerical error of about 0.08 eV."], "on_the_method": {"uncertainty_of_the_calculation": {"optical gap": "0.08 eV"}}}, "run_times": {"this_calculation": ["G₀W₀@r²SCAN quasiparticle energies with their ground state, 7 runs (2 atoms): from 1 s (3×3×3 k-mesh, 39 bands, 100 eV screening cutoff) to 47 s (8×8×8 k-mesh, 39 bands, 100 eV screening cutoff) on 4 vCPUs (Intel Xeon), summing to 98 s.", "G₀W₀@r²SCAN quasiparticle energies with their ground state (2 atoms, 13×13×13 k-mesh, 39 bands, 100 eV screening cutoff): 2.1 min on 16 vCPUs (Intel Xeon).", "r²SCAN single point with band energies, 4 runs (2 atoms): from 1 s (8×8×8 k-mesh, bands at 126 k-points) to 1 s (13×13×13 k-mesh, bands at 35 k-points) on 4 vCPUs (Intel Xeon), summing to 4 s.", "r²SCAN DFPT permittivity and Born charges with their ground state (2 atoms, 9×9×9 k-mesh, 10×10×10 k-mesh for the field's response in a reduced basis, 16×16×16 k-mesh for the sum of the electric susceptibility): 4 s on 4 vCPUs (Intel Xeon).", "BSE@r²SCAN singlet and triplet excitons with their ground state and RPA screening, 5 runs (2 atoms): from 2 s (8×8×8 k-mesh, 1 valence and 1 conduction band, 16 empty bands in the screening, 50 eV screening cutoff) to 7.3 min (18×18×18 k-mesh, 1 valence and 1 conduction band, 16 empty bands in the screening, 50 eV screening cutoff) on 16 vCPUs, summing to 8.6 min.", "BSE@G₀W₀@r²SCAN singlet exciton with its quasiparticle energies and ground state (2 atoms, 8×8×8 k-mesh, 1 valence and 1 conduction band, 37 empty bands in the screening, 100 eV screening cutoff): 6 s on 16 vCPUs (Intel Xeon).", "Together these used 3.0 vCPU-hours."]}}